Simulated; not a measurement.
{"formula": "Mg4P6N12S", "space_group": "I-43m", "property": "band gap", "method": {"name": "HSE06, without phonons or spin–orbit coupling, but for the values that name the coupling", "program": "dft"}, "structure": {"cell": {"a": 8.285}, "sites": [["Mg", "8c", 0.1712, 0.1712, 0.1712], ["P", "12d", 0.25, 0.5, 0], ["N", "24g", 0.1427, 0.1427, 0.4173], ["S", "2a", 0, 0, 0]], "relaxed_in": "r²SCAN", "starting_structure": "a measured one from the Crystallography Open Database"}, "values": {"band_gap_eV": 6.35, "gap_type": "indirect", "valence_top_at": "N", "conduction_bottom_at": "Γ", "least_direct_gap_eV": 6.45, "least_direct_gap_at": "Γ", "band_gap_with_spin_orbit_eV": 6.35}, "ground_state": {"method": "r²SCAN", "program": "dft", "energy_above_hull_meV_per_atom": 0, "band_gap_eV": 5.52, "magnetic_order": "none"}, "notes_on_the_results": {"notes": ["Spin–orbit coupling doesn't change the gap in r²SCAN on this structure, and so is taken not to change HSE06's."], "on_the_method": {"known_error": "In our tests on 19 crystals other than halides to which it gave over 6 eV, HSE06 missed the measured gap, mostly an edge of absorption, by 0.65 eV on average, and was usually too narrow."}}, "run_times": {"this_property": ["HSE06 single point with band energies (23 atoms, 3×3×3 k-mesh, bands at 2 k-points): 28 s on 16 vCPUs (AMD EPYC).", "r²SCAN+SOC single point with band energies (23 atoms, 32 k-points, with a search for the band edges): 88 s on 16 vCPUs (AMD EPYC).", "Together these used 31 vCPU-minutes.", "Of these, the runs added for a study of the band edges with spin–orbit coupling used 23 vCPU-minutes."]}}